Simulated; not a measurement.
{"material": "amorphous In₀.₈Ta₀.₂O₁.₇ on AlGaAs₂", "family": "amorphous insulators on silicon, germanium and other cubic channels", "design": {"channel": "AlGaAs2", "host": "In", "guest": "Ta", "share": 0.2, "nitrogen": 0}, "what": "band alignment of amorphous In₀.₈Ta₀.₂O₁.₇ and AlGaAs₂(001), as the mean of 10 stacks", "method": "A stack is periodic, with two abrupt interfaces on AlGaAs₂(001), and has no native oxide, interlayer, hydrogen or fixed charge. Both of the channel's faces end in Al and Ga. The insulator has just enough extra anions to take the electrons of the faces' cut bonds. The channel is an unstrained, ordered cell of eight atoms, and not a random alloy. The insulator was melted and quenched between the faces by the learned potential PET-MAD, with every mass set to 25 u, under restraints that keep the channel whole, its back bonds free of anions, the anions apart and the film unpolarised. Then r²SCAN relaxed it for up to about eight steps at one k-point, with the channel's inner planes held, and lined up the two sides by the potentials at their atoms. The insulator's edges are medians over 6 cells of the glass alone, which PET-MAD quenched and r²SCAN relaxed. They are from PBE0 with 1/ε∞ of exact exchange, in one snapshot of PET-MAD's zero-point and 300 K vibrations. The channel's edges are HSE06's at r²SCAN's lattice, with the valence edge raised as spin–orbit coupling raises r²SCAN's. The code is our DFT code, but for the channel's lattice and spin–orbit shift and the glass's ε∞, which are VASP's. The optical permittivity is from r²SCAN in VASP.", "check_against_measurements": {"summary": "This method failed its check, against internal photoemission from one group on 12 channels and photoemission from seven groups on silicon. Between channels, a change in the insulator's conduction edge over the channel's valence edge was 0.68 eV off (root mean square), where 0.5 was allowed and predicting no change gives 0.70. A change of insulator was 0.69 eV off for electrons, against 0.64, and 0.87 for holes, against 0.92. Without silica, both were about twice as far off as predicting no change. Against internal photoemission, the conduction edges of insulators other than silica lay 0.5 eV too low on silicon, on average, and 0.5 eV too high on germanium. Barriers for holes were 0.7 eV too high on average, and Al₂O₃'s and HfO₂'s on silicon 0.9 to 2.3 eV too high. Nine of the alloy channels weren't compared, SiGe among them. The channel's gap, which the barrier for electrons subtracts, is unchecked, as are the density, the permittivity and the bonds.", "properties": {}}, "caveats": ["The potential feels no long-range field, and it sets where the ions near the interface end up, and so the interface's dipole. Melting eight pairs again in r²SCAN moved their mean barriers by up to 0.7 eV, and the standard errors leave that out.", "A stack has a gap if r²SCAN gives it over 0.3 eV at its one k-point. The others are averaged in, and the mean is unsound if they are the majority.", "By our own rule, a cell is partly crystallised if its cations' strongest Bragg peak is over half a perfect crystal's. Glassy ones have 0.15 to 0.4 of it, and some lie between.", "The hybrid's gaps of these glasses can miss those of real films by about 2 eV either way. Silica's is 9.9 eV against a measured 8.9 (Afanas'ev and Stesmans, 2000)."], "percent_of_stacks_with_a_gap": 40.0, "channel_gap_ev": 1.736, "values": {"electron_barrier_ev": null, "hole_barrier_ev": null, "insulator_gap_ev": 3.548, "density_g_cm3": 6.94, "optical_permittivity": 4.196}, "standard_errors_of_sampling": {"electron_barrier_ev": 0.1, "hole_barrier_ev": 0.107, "insulator_gap_ev": 0.054, "density_g_cm3": 0.098, "optical_permittivity": 0.06}, "standard_deviation_between_stacks_ev": 0.299, "with_the_glass_edges_from": {"r2scan": {"electron_barrier_ev": null, "hole_barrier_ev": null}, "hse06": {"electron_barrier_ev": null, "hole_barrier_ev": null}, "dielectric_dependent_pbe0_at_rest": {"electron_barrier_ev": null, "hole_barrier_ev": null}}, "partly_crystallised_but_counted_with_the_rest": {"stacks": "1 of 10", "cells_of_the_glass": "0 of 6"}, "definitions": "The barrier for holes is the channel's valence edge less the insulator's, and that for electrons is the insulator's conduction edge less the channel's. By our own rule, the glass's valence edge passes over one filled level for every 20 anions, which in oxides usually puts it 0.2 to 0.7 eV under the highest, and with nitrogen can put it further. Its conduction edge passes over up to as many empty levels that are spread over fewer than ten atoms.", "notes_on_the_results": {"why_null": "Most of this design's stacks have no gap, so charge can cross their interfaces and pin the line-up. The mean barriers are left null, as are those of each stack with no gap."}, "run_times": ["r²SCAN and HSE06 on the channel's crystal in our DFT code (8 atoms): 41 s on 16 vCPUs (AMD EPYC).", "melt, quench and vibrations of the glass with PET-MAD, 6 runs (108 atoms): 2,632 to 2,988 s each on 4 vCPUs (AMD EPYC).", "r²SCAN relaxation of the glass in our DFT code, 6 runs (108 atoms): 119 to 1,068 s each on 16 vCPUs (AMD EPYC, Intel Xeon).", "levels of the glass in our DFT code, once with HSE06 and twice with dielectric-dependent PBE0, 6 runs (108 atoms): 270 to 510 s each on 16 vCPUs (AMD EPYC, Intel Xeon).", "melt and quench of the insulator on the channel with PET-MAD, 10 runs (235 atoms): 576 to 1,310 s each on 16 vCPUs (AMD EPYC, Intel Xeon).", "r²SCAN relaxation of the stack in our DFT code, 10 runs (235 atoms): 218 to 436 s each on 16 vCPUs (AMD EPYC, Intel Xeon)."]}